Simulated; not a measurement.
{"molecule": "pyridine", "what": "The cross section and rate for the ionisation of pyridine by electrons, with its polarisability, in the gas", "formula": "C5H5N", "smiles": "c1ccncc1", "about": "Each species is calculated as one molecule in vacuum, in its lowest form found. Molecules are chosen to fill series, and some have never been made.", "series": ["The ions of aromatic heterocycles, in the gas"], "method": {"structure": "The lowest form found of the neutral, a singlet, from starts that the learned potential OrbMol-v2 proposed. It was relaxed in ωB97X-D3(BJ), in PySCF.", "cross_section": "The binary-encounter-Bethe (BEB) model of Kim and Rudd (Phys. Rev. A 50, 3954), a formula with no fitted constant, on the binding and kinetic energies of Hartree–Fock orbitals from PySCF 2.15.1. Those are in def2-TZVP. The level with the largest share (98%) of the orbital that ωB97X-D3(BJ)'s ion lacks is moved to ωB97M-V's vertical ionisation energy, as is any that lies above that, and the others keep Hartree–Fock's energies, which are often too deep. The rates depend strongly on those levels, so they're rougher than the peak. It's the total over all the ions that a collision gives, but leaves out excitation followed by autoionisation. Orbitals of like energies are listed together.", "on_G₀W₀'s_levels": "The same sum, on ωB97X-D3(BJ)'s orbitals in that basis, with their binding energies from PySCF's G₀W₀ (density-fitted, by analytic continuation), and with no level moved. Each estimates a band of the photoelectron spectrum, without spin–orbit coupling, though beyond about 20 eV a real band often breaks up into satellites. Levels that DFT puts deeper than 40 eV only keep DFT's energies, and are marked so. A level's make-up is Löwdin's, in the free atoms' orbitals.", "dipole_and_polarisability": "ωB97M-V without its VV10 term, in PySCF, with all electrons in x2c-TZVPPall and diffuse functions. The polarisability is the electronic part alone, from the dipole in small static fields."}, "checks_against_measurements": ["On 13 measured peak cross sections of main-group molecules (etchants, CO2 and halides of Si, Ga, Ge and Sn), BEB on Hartree–Fock's levels is off by a mean of 1.54 Å² (20.6%), and it misses the limits that were set beforehand (20% in values, 50% in their differences, and 85% of those with the right sign). Its mean signed error is -9.8%, and its largest is 3.71 Å². Its differences between related molecules are 38% off, and 10 of the 11 that are clearly not zero have the right sign. On those 13, BEB on G₀W₀'s levels is off by 22.7%, and misses the limits too. On 7 more (alcohols, oxides of nitrogen and C2H2), which are too few to judge, the two are off by 12.5% and 20.6%, or 16.1% and 19.5% with a rough value for SiMe4.", "The rates, and the cross sections away from the peak, aren't checked.", "On 240 measured photoelectron bands up to 20 eV, of 50 small closed-shell molecules with no metal (matched in order), G₀W₀ is off by a mean of 0.24 eV (1.6%) and at most 1.0 eV, which passes the limit of 3% that was set beforehand. On 58 measured first bands of closed shells, many with heavy atoms, G₀W₀ is off by a mean of 0.15 eV (1.3%) and at most 0.5 eV, which passes the limit of 3% that was set beforehand. Radicals' aren't checked.", "On 16 measured polarisabilities (of hydrides, halides, three metallocenes and OsO4), ωB97M-V is off by a mean of 0.31 Å³ (3.6%), which passes the limit of 6% that was set beforehand, as do its trends. Its mean signed error is -2.2%, and its largest is 0.93 Å³. Its differences between related molecules are 11% off, and 23 of the 23 that are clearly not zero have the right sign."], "vertical_ionisation_energy_eV": {"ωB97M-V": 9.67, "PBE0-D3(BJ)": 9.49, "r²SCAN-D4": 9.34, "B2GP-PLYP-D3(BJ)": 9.69, "CCSD(T)": 9.71}, "Hartree–Fock_orbitals_[binding_eV,kinetic_eV,electrons]": [[9.5, 28.5, 2, "moved to the ionisation energy"], [10.5, 32.0, 2], [11.4, 49.3, 2, "moved to the ionisation energy"], [14.2, 38.9, 2], [14.8, 27.5, 2], [15.7, 37.4, 2], [16.3, 33.1, 2], [17.7, 34.4, 2], [18.0, 42.7, 2], [19.6, 27.1, 2], [23.3, 42.1, 4], [28.1, 43.7, 2], [29.7, 45.1, 2], [34.3, 48.7, 2], [306.3, 435.9, 10], [423.5, 601.9, 2]], "BEB_cross_section_Å²": {"10 eV": 0.0836, "12 eV": 0.804, "15 eV": 1.94, "20 eV": 4.26, "30 eV": 7.97, "50 eV": 11.3, "70 eV": 12.1, "100 eV": 11.8, "200 eV": 9.49, "500 eV": 5.6, "1000 eV": 3.41}, "its_peak": {"eV": 76, "Å²": 12.1}, "BEB_rate_coefficient_for_Maxwellian_electrons_m³_per_s": {"kT = 2 eV": {"value": 3.6e-16, "with_the_methods'_highest_and_lowest_ionisation_energies": [3.6e-16, 4.1e-16]}, "kT = 3 eV": {"value": 2.7e-15, "with_the_methods'_highest_and_lowest_ionisation_energies": [2.7e-15, 2.9e-15]}, "kT = 5 eV": {"value": 1.6e-14, "with_the_methods'_highest_and_lowest_ionisation_energies": [1.6e-14, 1.7e-14]}, "kT = 10 eV": {"value": 8.2e-14, "with_the_methods'_highest_and_lowest_ionisation_energies": [8.2e-14, 8.5e-14]}}, "on_G₀W₀'s_levels": {"G₀W₀_levels_[binding_eV,kinetic_eV,electrons,make-up]": [[9.7, 30.7, 2, "98% C 2p"], [9.9, 50.5, 2, "63% N 2p"], [10.5, 34.4, 2, "68% C 2p, 30% N 2p"], [13.1, 39.6, 2, "60% C 2p, 30% H 1s"], [13.7, 29.0, 2, "70% C 2p, 25% N 2p"], [14.2, 37.9, 2, "60% C 2p, 22% H 1s"], [15.0, 33.9, 2, "71% C 2p, 25% H 1s"], [16.2, 43.1, 2, "75% C 2p"], [16.3, 35.4, 2, "42% C 2p, 38% H 1s"], [17.9, 27.4, 2, "57% C 2p, 26% H 1s"], [20.6, 42.8, 4, "42% C 2p, 29% C 2s"], [24.3, 44.6, 2, "60% C 2s"], [25.3, 46.3, 2, "53% C 2s, 27% C 2p"], [29.0, 49.1, 2, "37% C 2s, 34% N 2s"], [280.2, 435.4, 10, "99% C 1s", "DFT's"], [392.1, 601.3, 2, "100% N 1s", "DFT's"]], "BEB_cross_section_Å²": {"10 eV": 0.044, "12 eV": 0.718, "15 eV": 2.0, "20 eV": 4.73, "30 eV": 8.92, "50 eV": 12.5, "70 eV": 13.2, "100 eV": 12.9, "200 eV": 10.3, "500 eV": 6.07, "1000 eV": 3.68}, "its_peak": {"eV": 75, "Å²": 13.3}, "BEB_rate_coefficient_for_Maxwellian_electrons_m³_per_s": {"kT = 2 eV": 3.5e-16, "kT = 3 eV": 2.8e-15, "kT = 5 eV": 1.8e-14, "kT = 10 eV": 9.1e-14}, "agreement": "Its first level, at 9.73 eV, is 1% above ωB97M-V's vertical ionisation energy. Its peak is 10% above that on Hartree–Fock's levels, and its rate at kT = 3 eV is 2% above theirs."}, "in_ωB97M-V": {"dipole_moment_D": 2.26, "mean_polarisability_Å³": 9.42}, "atoms_in_ωB97X-D3(BJ)_Å": "C 0.000 0.000 0.000; C -1.189 -0.684 -0.207; C -1.134 -2.054 -0.432; N 0.000 -2.752 -0.461; C 1.134 -2.083 -0.260; C 1.189 -0.714 -0.027; H 0.000 1.070 0.180; H -2.144 -0.171 -0.196; H -2.047 -2.620 -0.596; H 2.048 -2.671 -0.284; H 2.144 -0.225 0.130", "run_times": ["ωB97X-D3(BJ) relaxations of a neutral species, with its vibrations, and its single points in four functionals and with spin–orbit coupling, and its ions at that structure, its Hartree–Fock orbitals and its dipole in small fields, in PySCF (11 atoms): 590 s on 4 vCPUs (AMD EPYC).", "ωB97X-D3(BJ) single points of a neutral and its cation, with the neutral's Hartree–Fock orbitals and G0W0 levels, in PySCF (11 atoms): 89 s on 4 vCPUs (AMD EPYC)."]}